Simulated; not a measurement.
{"formula": "C7H3AsF8N4S3", "space_group": "P-1", "property": "orbital make-up of the electronic states", "method": {"name": "r²SCAN+rVV10, with Löwdin's projections of the states", "program": "our DFT code", "known_error": "In our tests on 61 crystals, our DFT code and VASP agreed within 0.05 eV on a centre and 1 point on a share nine times in ten, but another choice of orbitals often changes a share by 10 to 60% of itself, and typically moves a centre by 0.1 eV, or by 0.3 for an early metal's d and 0.7 for a metal's p."}, "notes": ["Our DFT code projects the states on free atoms' orbitals, made orthogonal by Löwdin's method, and our own script averages over energy, so counts and shares are approximate.", "A shell's centre is the mean energy of the middle 80% of its filled states, over all its element's atoms, and its marks are the means around their 10% and 90% points. Its count includes its share of the bonds, so a formally empty shell has one too.", "What a shell has below the lowest energy that is counted, as in the 2s bands of N, O and F, is left out, so its count can be short.", "Energies are from the valence-band top, and states are counted down to −12 eV, or −17 for As 4s. A shell may have gaps between its marks, so its centre is a mean and needn't be a level. Weight in a distant band can pull a mark far out, and the centre too.", "The shares of the highest filled and the lowest empty state are means over any states that are degenerate with them. Those within 0.3 eV can differ, since a flatter band nearby can outweigh that state.", "The rest of the states lies in shells that aren't named, such as most elements' outer s, or in no orbital, as between the atoms."], "caution": "The crystal's structure or ground state is in some doubt; see the notes after the results.", "values": {"filled_shells": {"C 2p": {"electrons_per_atom": 2.6, "centre_eV": -4.84, "lower_mark_eV": -9.5, "upper_mark_eV": -0.5}, "H 1s": {"electrons_per_atom": 0.7, "centre_eV": -5.35, "lower_mark_eV": -9.4, "upper_mark_eV": -3.1}, "As 4s": {"electrons_per_atom": 0.6, "centre_eV": -11.19, "lower_mark_eV": -11.2, "upper_mark_eV": -11.2}, "As 4p": {"electrons_per_atom": 0.9, "centre_eV": -7.42, "lower_mark_eV": -7.6, "upper_mark_eV": -6.6}, "N 2p": {"electrons_per_atom": 3.4, "centre_eV": -3.99, "lower_mark_eV": -8.6, "upper_mark_eV": -1.7}, "S 3p": {"electrons_per_atom": 2.7, "centre_eV": -4.83, "lower_mark_eV": -8.3, "upper_mark_eV": -1.7}, "F 2p": {"electrons_per_atom": 5.5, "centre_eV": -4.79, "lower_mark_eV": -7.9, "upper_mark_eV": -3.1}}, "shares_within_0.3_eV_of_the_valence_band_top_percent": {"C 2p": 86, "F 2p": 13, "the rest": 1}, "shares_within_0.3_eV_of_the_conduction_band_bottom_percent": {"S 3p": 48, "N 2p": 46, "C 2p": 1, "F 2p": 1, "the rest": 4}, "shares_of_the_highest_filled_state_percent": {"C 2p": 88, "F 2p": 11, "the rest": 1}, "shares_of_the_lowest_empty_state_percent": {"S 3p": 47, "N 2p": 46, "C 2p": 2, "F 2p": 1, "the rest": 4}}, "structure": {"cell": {"a": 6.501, "b": 7.825, "c": 14.146, "alpha": 84.61, "beta": 83.39, "gamma": 67.32}, "sites": [["C", "2i", -0.0106, 0.2197, 0.4601], ["C", "2i", 0.0159, 0.2144, 0.5558], ["C", "2i", 0.1379, 0.2661, 0.3943], ["C", "2i", 0.1869, 0.252, 0.5895], ["C", "2i", 0.2149, 0.2444, 0.6918], ["C", "2i", 0.3088, 0.3086, 0.4238], ["C", "2i", 0.3295, 0.3004, 0.5202], ["H", "2i", 0.1442, 0.813, 0.5621], ["H", "2i", 0.1191, 0.2706, 0.3189], ["H", "2i", 0.422, 0.3501, 0.3737], ["As", "2i", 0.272, 0.7443, 0.828], ["N", "2i", 0.0288, 0.3195, 0.7477], ["N", "2i", 0.083, 0.3283, 0.9355], ["N", "2i", 0.423, 0.161, 0.7154], ["N", "2i", 0.4747, 0.8418, 0.1019], ["S", "2i", 0.0674, 0.6353, 0.1487], ["S", "2i", 0.3212, 0.2539, 0.9715], ["S", "2i", 0.4084, 0.8952, 0.2092], ["F", "2i", -0.0017, 0.7578, 0.8548], ["F", "2i", 0.1229, 0.8346, 0.3806], ["F", "2i", 0.2044, 0.9569, 0.878], ["F", "2i", 0.2012, 0.8588, 0.7183], ["F", "2i", 0.3445, 0.631, 0.938], ["F", "2i", 0.3409, 0.5308, 0.7786], ["F", "2i", 0.454, 0.2699, 0.1995], ["F", "2i", 0.4867, 0.3483, 0.5499]], "relaxed_in": "r²SCAN+rVV10", "starting_structure": "a measured one from the Crystallography Open Database"}, "ground_state": {"method": "r²SCAN+rVV10", "program": "our DFT code", "energy_above_hull_meV_per_atom": 275, "magnetic_order": "none"}, "notes_on_the_results": {"notes": ["The remaining notes are on the crystal's structure and ground state.", "Its volume ends 5% smaller than in the measured structure from which it began. The calculation leaves out thermal and zero-point expansion.", "In our tests on crystals of molecules, so narrow a gap in r²SCAN+rVV10 was typically 25 to 40% narrower than HSE06's, which may itself be too narrow."]}, "run_times": {"this_property": ["Our DFT code, r²SCAN+rVV10 single point with density of states (52 atoms, 60 k-points, 320-point k-mesh for the density of states): 2.7 min on 16 vCPUs (AMD EPYC)."]}}